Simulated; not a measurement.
{"formula": "Fe7(HPO4)4(PO4)2", "space_group": "P-1", "property": "effective masses", "method": {"name": "r²SCAN+U without spin–orbit coupling or phonons, as the bare bands' conductivity masses, averaged over each edge's carriers at 300 K", "program": "The DFT code and BoltzTraP2 26.3.1"}, "notes": ["A carrier's mass is the harmonic mean over directions.", "The distance to the next band is the least at one k-point, among the states within 0.1 eV of the edge.", "A density-of-states mass is that of one band with both spins which would hold as many carriers.", "The moments are held in their order, which a real crystal may have lost at 300 K. Another order, even of nearly the same energy, can halve or double a heavy mass.", "Values are capped at 50 mₑ. A heavier mass is only rough, and the interpolation's noise can make it far too light.", "These masses can depend strongly on the U, and with the same U two codes differed by a quarter in one of our tests. Real carriers in such a crystal may hop as small polarons, which are left out.", "Coordinates of k are in the reciprocal axes of the conventional cell.", "The remaining notes are on the crystal's structure and ground state.", "In our tests on oxides, the gap in r²SCAN with a U missed measured ones by 0.5 eV on average, and was about as often too wide as too narrow.", "r²SCAN+U can choose the wrong magnetic order, or give one to a crystal that really has none."], "caution": "Some of these results are doubtful; see the notes after them.", "values": {"electron_mass_mₑ": "over 50", "electron_masses_by_direction_mₑ": {"at 11° from a": "over 50", "at 15° from the normal to the ac plane": "over 50", "at 9° from the normal to the ab plane": "over 50"}, "electron_density_of_states_mass_mₑ": 13, "effective_density_of_conduction_states_at_300_K_per_cm3": 1.1e+21, "conduction_bottom_at": "Γ", "distance_to_the_next_conduction_band_of_its_spin_eV": 0.18, "distance_to_the_conduction_bottom_of_the_other_spin_eV": 0.14, "hole_mass_mₑ": "over 50", "hole_masses_by_direction_mₑ": {"at 27° from [110]": "over 50", "at 20° from b": "over 50", "at 7° from the normal to the ab plane": "over 50"}, "hole_density_of_states_mass_mₑ": 18, "effective_density_of_valence_states_at_300_K_per_cm3": 2e+21, "valence_top_at": "near k = (−0.32, 0.2, 0.2)", "distance_to_the_next_valence_band_of_its_spin_eV": 0.05, "distance_to_the_valence_top_of_the_other_spin_eV": 0.15}, "structure": {"cell": {"a": 6.606, "b": 8.024, "c": 9.445, "alpha": 103.32, "beta": 109.65, "gamma": 101.39}, "sites": [["Fe", "1a", 0, 0, 0], ["Fe", "2i", 0.0554, 0.7097, 0.5145], ["Fe", "2i", 0.2662, 0.8079, 0.2758], ["Fe", "2i", 0.3909, 0.4569, 0.1182], ["H", "2i", 0.1833, 0.8773, 0.8095], ["H", "2i", 0.3375, 0.258, 0.5806], ["P", "2i", 0.0855, 0.5812, 0.8306], ["P", "2i", 0.2263, 0.1426, 0.7779], ["P", "2i", 0.4073, 0.2215, 0.3692], ["O", "2i", 0.0157, 0.1651, 0.6613], ["O", "2i", 0.0569, 0.545, 0.6559], ["O", "2i", 0.1022, 0.7796, 0.9025], ["O", "2i", 0.1218, 0.5427, 0.1651], ["O", "2i", 0.2155, 0.9369, 0.7298], ["O", "2i", 0.2321, 0.1862, 0.9456], ["O", "2i", 0.2727, 0.0424, 0.2322], ["O", "2i", 0.2571, 0.255, 0.4693], ["O", "2i", 0.3016, 0.5416, 0.921], ["O", "2i", 0.3818, 0.7966, 0.5097], ["O", "2i", 0.4345, 0.2429, 0.7582], ["O", "2i", 0.4529, 0.3735, 0.3068]], "relaxed_in": "r²SCAN+U (U = 2.5 eV on Fe)", "starting_structure": "a measured one from the Crystallography Open Database"}, "ground_state": {"method": "r²SCAN+U", "program": "dft", "energy_above_hull_meV_per_atom": 3, "magnetic_order": "ferrimagnetic", "kind_of_order_is_decided_in_this_method": false}, "notes_on_the_results": {"notes": ["Electrons, whose edge lies at Γ: 110 mₑ at 11° from a, 250 at 15° from the normal to the ac plane and 1000 at 9° from the normal to the ab plane, with a harmonic mean of 220. Their density-of-states mass, that of one band with both spins which would hold as many carriers as all their valleys do, is 12.7 mₑ. At the edge's own wavevector, the next band of its spin lies 0.23 eV higher. Among the states within 0.1 eV of the edge, that vertical distance falls to about 0.18 eV. The other spin's edge lies about 0.14 eV higher.", "The valence band comes within 0.02 eV of its top at Γ too.", "Holes, whose edge lies at a point near k = (−0.32, 0.2, 0.2): 330 mₑ at 27° from [110], 890 at 20° from b and 1400 at 7° from the normal to the ab plane, with a harmonic mean of 620. Their band comes within 0.02 eV of that edge at Γ, where the gap counts as direct. Their density-of-states mass, that of one band with both spins which would hold as many carriers as all their valleys do, is 18.3 mₑ. At the edge's own wavevector, the next band of its spin lies 0.07 eV lower. Among the states within 0.1 eV of the edge, that vertical distance falls to about 0.05 eV. The other spin's edge lies about 0.15 eV lower.", "The remaining notes are on the crystal's structure and ground state.", "The magnetic order is undecided, since the lowest states are too close to rank with confidence."], "on_the_method": {"known_error": "We have no test on magnets or on bands as narrow as its electrons' and holes', whose masses depend strongly on the functional and the U, and whose real carriers often hop as small polarons."}}, "run_times": {"this_property": ["r²SCAN+U single point with band energies, 7 runs (41 atoms, 96 k-points, spin-polarised): from 50 s (bands at 1 k-point) to 3.4 min (bands at 160 k-points) on 16 vCPUs (AMD EPYC), summing to 14 min.", "BoltzTraP2, band interpolation and Boltzmann transport (41 atoms, 14 bands, 78 irreducible k-points): 5 s on 4 vCPUs (AMD EPYC).", "Together these used 3.7 vCPU-hours."]}}